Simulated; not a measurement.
{"formula": "Ir5CuGa4", "space_group": "P4/mmm", "property": "orbital make-up of the electronic states", "method": {"name": "r²SCAN, with Löwdin's projections of the states", "program": "our DFT code", "known_error": "In our tests on 61 crystals, our DFT code and VASP agreed within 0.05 eV on a centre and 1 point on a share nine times in ten, but another choice of orbitals often changes a share by 10 to 60% of itself, and typically moves a centre by 0.1 eV, or by 0.3 for an early metal's d and 0.7 for a metal's p."}, "notes": ["Our DFT code projects the states on free atoms' orbitals, made orthogonal by Löwdin's method, and our own script averages over energy, so counts and shares are approximate.", "A shell's centre is the mean energy of the middle 80% of its filled states, over all its element's atoms, and its marks are the means around their 10% and 90% points. Its count includes its share of the bonds, so a formally empty shell has one too.", "Energies are from the Fermi level, and states are counted down to −12 eV, or −17 for Ga 4s and Ga 4p. A shell may have gaps between its marks, so its centre is a mean and needn't be a level. Weight in a distant band can pull a mark far out, and the centre too.", "Densities of states are of both spins, and are converged to about 5%, except beside narrow peaks and in dips. Those at the Fermi level are averaged over about 0.1 eV, so beside a steep edge they take in its tail.", "The rest of the states lies in shells that aren't named, such as most elements' outer s, or in no orbital, as between the atoms. Most metals' empty p shells aren't projected on, so their neighbours' counts and shares take in part of that weight.", "These states are calculated without spin–orbit coupling, which would split Ir 5d."], "values": {"filled_shells": {"Ir 5d": {"electrons_per_atom": 8.1, "centre_eV": -3.25, "lower_mark_eV": -6.1, "upper_mark_eV": -1.1}, "Cu 3d": {"electrons_per_atom": 9.7, "centre_eV": -2.52, "lower_mark_eV": -4.3, "upper_mark_eV": -0.9}, "Ga 4s": {"electrons_per_atom": 1.0, "centre_eV": -8.48, "lower_mark_eV": -11.1, "upper_mark_eV": -4.7}, "Ga 4p": {"electrons_per_atom": 2.2, "centre_eV": -5.29, "lower_mark_eV": -9.5, "upper_mark_eV": -1.9}}, "states_at_the_fermi_level_per_eV_per_atom": 0.26, "mean_states_per_eV_per_atom_in_ranges_from_the_fermi_level": {"−1.5 to 0 eV": 0.62, "−0.3 to 0 eV": 0.31, "0 to 0.3 eV": 0.23, "0 to 1.5 eV": 0.38}, "shares_at_the_fermi_level_percent": {"Ir 5d": 63, "Cu 3d": 12, "Ga 4p": 10, "Ga 4s": 6, "the rest": 8}, "states_at_the_fermi_level_per_eV_per_atom_of_its_element": {"Ir 5d": 0.33, "Cu 3d": 0.31, "Ga 4s": 0.04, "Ga 4p": 0.067}}, "structure": {"cell": {"a": 3.018, "c": 14.966}, "sites": [["Ir", "1a", 0, 0, 0], ["Ir", "2g", 0, 0, 0.2], ["Ir", "2g", 0, 0, 0.3997], ["Cu", "1d", 0.5, 0.5, 0.5], ["Ga", "2h", 0.5, 0.5, 0.1022], ["Ga", "2h", 0.5, 0.5, 0.3078]], "relaxed_in": "r²SCAN", "starting_structure": "a calculated one from the Alexandria database"}, "ground_state": {"method": "r²SCAN", "program": "our DFT code", "energy_above_hull_meV_per_atom": 36, "magnetic_order": "none"}, "notes_on_the_results": {"notes": ["Within 1.5 eV of the Fermi level the density of states, per eV and atom and averaged over about 0.1 eV, is highest (0.98) at −1.40 eV. Within 1.5 eV of the Fermi level it is lowest (0.20) at +0.25 eV."]}, "run_times": {"this_property": ["Our DFT code, r²SCAN single point with density of states (10 atoms, 432 k-points, 2,420-point k-mesh for the density of states): 18 s on 16 vCPUs (AMD EPYC)."]}}